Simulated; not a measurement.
{"formula": "SnSeS", "space_group": "P6_3mc", "property": "effective masses", "method": {"name": "r²SCAN+rVV10 without spin–orbit coupling or phonons, as the bare bands' conductivity masses, averaged over each edge's carriers at 300 K", "program": "The DFT code and BoltzTraP2 26.3.1", "known_error": "In our tests against HSE06 with spin–orbit coupling, r²SCAN's mean masses were 8% off for the electrons of 12 semiconductors and 13% off for the holes of nine, which were mostly too light."}, "notes": ["A carrier's mass is the harmonic mean over directions.", "The distance to the next band is the least at one k-point, among the states within 0.1 eV of the edge.", "Spin–orbit coupling on its heavy atoms can change the masses markedly.", "Coordinates of k are in the reciprocal axes of the conventional cell.", "The remaining notes are on the crystal's structure and ground state.", "With spin–orbit coupling a gap in r²SCAN+rVV10 is usually too narrow, so it needn't be nearer the real one than the gap without."], "caution": "The crystal's structure or ground state is in some doubt; see the notes after the results.", "values": {"electron_mass_mₑ": 0.37, "electron_masses_by_direction_mₑ": {"in the ab plane": 0.32, "along c": 0.51}, "electron_density_of_states_mass_mₑ": 0.81, "effective_density_of_conduction_states_at_300_K_per_cm3": 1.8e+19, "conduction_bottom_at": "M", "distance_to_the_next_conduction_band_eV": 0.38, "hole_mass_mₑ": 1.8, "hole_masses_by_direction_mₑ": {"in the ab plane": 1.3, "along c": 5.2}, "hole_density_of_states_mass_mₑ": 6.0, "effective_density_of_valence_states_at_300_K_per_cm3": 3.7e+20, "valence_top_at": "near k = (0.1, 0, 0)", "distance_to_the_next_valence_band_eV": 0.0}, "structure": {"cell": {"a": 3.743, "c": 12.249}, "sites": [["Sn", "2b", "1/3", "2/3", 0], ["Se", "2b", "1/3", "2/3", 0.3701], ["S", "2a", 0, 0, 0.1184]], "relaxed_in": "r²SCAN+rVV10", "starting_structure": "a calculated one from the Open Quantum Materials Database"}, "ground_state": {"method": "r²SCAN+rVV10", "program": "dft", "energy_above_hull_meV_per_atom": 15, "magnetic_order": "none"}, "notes_on_the_results": {"notes": ["The remaining notes are on the crystal's structure and ground state.", "Another structure of this formula, one from OQMD in space group Pmn2_1, lies 10 meV per atom below the crystal.", "At its size, the gap in r²SCAN+rVV10 is typically 20 to 40% too narrow, by our tests, and can be under half the real one."]}, "run_times": {"this_property": ["r²SCAN+rVV10 single point with band energies, 3 runs (6 atoms, 72 k-points): from 5 s (bands at 23 k-points) to 7 s (bands at 48 k-points) on 4 vCPUs (AMD EPYC), summing to 17 s.", "r²SCAN+rVV10 single point with band energies, 4 runs (6 atoms, 72 k-points): from 5 s (bands at 177 k-points) to 9 s (bands at 320 k-points) on 16 vCPUs, summing to 30 s.", "BoltzTraP2, band interpolation and Boltzmann transport (6 atoms, 7 bands, 451 irreducible k-points): 44 s on 4 vCPUs (AMD EPYC).", "Together these used 12 vCPU-minutes."]}}